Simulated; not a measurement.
{"formula": "Zr4O5N2", "space_group": "P1", "property": "electric field gradients and quadrupole couplings", "method": {"name": "r²SCAN", "program": "dft", "known_error": "In our tests on 74 crystals, 83 quadrupole couplings of various elements lay typically 10% from the measured ones, and within 25% four times in five, though small ones can be far off."}, "notes": ["The gradients are for atoms at rest. Vzz is the tensor's principal value of largest size. A coupling is the size of eQVzz/h, for the isotope's tabulated quadrupole moment Q (Stone, IAEA, INDC(NDS)-0833, 2021). A site's number counts its element's sites in the structure's order.", "The remaining notes are on the crystal's structure and ground state.", "The gap in r²SCAN is typically 20 to 30% too narrow, by our tests."], "caution": "Some of these results are doubtful; see the notes after them.", "structure": {"cell": {"a": 8.804, "b": 8.804, "c": 8.815, "alpha": 109.39, "beta": 109.39, "gamma": 109.56}, "sites": [["Zr", "1a", 0, 0, 0], ["Zr", "1a", 0.0015, 0.7685, 0.2519], ["Zr", "1a", 0.0281, 0.4878, 0.5382], ["Zr", "1a", 0.0568, 0.2993, 0.833], ["Zr", "1a", 0.2488, 0.252, 0.5391], ["Zr", "1a", 0.273, 0.5584, 0.3076], ["Zr", "1a", 0.288, 0.7914, 0.0393], ["Zr", "1a", 0.2989, 0.0612, 0.8347], ["Zr", "1a", 0.4873, 0.0309, 0.5381], ["Zr", "1a", 0.503, 0.788, 0.7694], ["Zr", "1a", 0.5379, 0.5461, 0.0834], ["Zr", "1a", 0.5554, 0.2745, 0.3045], ["Zr", "1a", 0.7394, 0.7427, 0.5331], ["Zr", "1a", 0.7599, 0.9974, 0.2457], ["Zr", "1a", 0.7865, 0.5085, 0.7643], ["Zr", "1a", 0.7923, 0.2803, 0.0394], ["O", "1a", 0.0018, 0.0041, 0.7553], ["O", "1a", 0.0117, 0.7609, 0.0137], ["O", "1a", 0.0175, 0.5569, 0.3073], ["O", "1a", 0.0358, 0.0388, 0.268], ["O", "1a", 0.0531, 0.5257, 0.801], ["O", "1a", 0.2237, 0.9879, 0.5374], ["O", "1a", 0.2444, 0.7843, 0.7572], ["O", "1a", 0.2617, 0.7941, 0.2789], ["O", "1a", 0.2911, 0.5468, 0.068], ["O", "1a", 0.3023, 0.3037, 0.8093], ["O", "1a", 0.4898, 0.4929, 0.3008], ["O", "1a", 0.5225, 0.0547, 0.8013], ["O", "1a", 0.55, 0.2985, 0.0689], ["O", "1a", 0.5597, 0.0277, 0.3173], ["O", "1a", 0.7324, 0.7338, 0.7791], ["O", "1a", 0.748, 0.5191, 0.0041], ["O", "1a", 0.7624, 0.018, 0.0095], ["O", "1a", 0.7844, 0.2536, 0.7666], ["O", "1a", 0.7914, 0.261, 0.2778], ["O", "1a", 0.9879, 0.2282, 0.5414], ["N", "1a", 0.0494, 0.2828, 0.0686], ["N", "1a", 0.28, 0.4998, 0.5374], ["N", "1a", 0.2821, 0.049, 0.0668], ["N", "1a", 0.4986, 0.2853, 0.5411], ["N", "1a", 0.5146, 0.7539, 0.0061], ["N", "1a", 0.5351, 0.81, 0.5394], ["N", "1a", 0.7858, 0.7855, 0.32], ["N", "1a", 0.8061, 0.535, 0.5391]], "relaxed_in": "r²SCAN", "starting_structure": "a calculated one from the Materials Project"}, "values": {"sites": {"Zr1": {"Vzz_1e21_V_per_m2": 7.37, "asymmetry": 0.38, "isotope": "91Zr", "quadrupole_coupling_size_MHz": 31.4, "highest_NQR_line_MHz": 9.16}, "Zr2": {"Vzz_1e21_V_per_m2": -4.9, "asymmetry": 0.23, "isotope": "91Zr", "quadrupole_coupling_size_MHz": 20.8, "highest_NQR_line_MHz": 6.19}, "Zr3": {"Vzz_1e21_V_per_m2": -11.1, "asymmetry": 0.6, "isotope": "91Zr", "quadrupole_coupling_size_MHz": 47.4, "highest_NQR_line_MHz": 13.4}, "Zr4": {"Vzz_1e21_V_per_m2": -6.34, "asymmetry": 0.36, "isotope": "91Zr", "quadrupole_coupling_size_MHz": 27.0, "highest_NQR_line_MHz": 7.91}, "Zr5": {"Vzz_1e21_V_per_m2": 8.22, "asymmetry": 0.4, "isotope": "91Zr", "quadrupole_coupling_size_MHz": 35.0, "highest_NQR_line_MHz": 10.2}, "Zr6": {"Vzz_1e21_V_per_m2": 7.41, "asymmetry": 0.62, "isotope": "91Zr", "quadrupole_coupling_size_MHz": 31.5, "highest_NQR_line_MHz": 8.89}, "Zr7": {"Vzz_1e21_V_per_m2": -7.26, "asymmetry": 0.3, "isotope": "91Zr", "quadrupole_coupling_size_MHz": 30.9, "highest_NQR_line_MHz": 9.11}, "Zr8": {"Vzz_1e21_V_per_m2": -5.55, "asymmetry": 0.61, "isotope": "91Zr", "quadrupole_coupling_size_MHz": 23.6, "highest_NQR_line_MHz": 6.66}, "Zr9": {"Vzz_1e21_V_per_m2": -11.3, "asymmetry": 0.6, "isotope": "91Zr", "quadrupole_coupling_size_MHz": 47.9, "highest_NQR_line_MHz": 13.5}, "Zr10": {"Vzz_1e21_V_per_m2": 8.64, "asymmetry": 0.76, "isotope": "91Zr", "quadrupole_coupling_size_MHz": 36.8, "highest_NQR_line_MHz": 10.1}, "Zr11": {"Vzz_1e21_V_per_m2": 9.39, "asymmetry": 0.09, "isotope": "91Zr", "quadrupole_coupling_size_MHz": 40.0, "highest_NQR_line_MHz": 12.0}, "Zr12": {"Vzz_1e21_V_per_m2": 7.33, "asymmetry": 0.77, "isotope": "91Zr", "quadrupole_coupling_size_MHz": 31.2, "highest_NQR_line_MHz": 8.57}, "Zr13": {"Vzz_1e21_V_per_m2": 4.97, "asymmetry": 0.31, "isotope": "91Zr", "quadrupole_coupling_size_MHz": 21.1, "highest_NQR_line_MHz": 6.23}, "Zr14": {"Vzz_1e21_V_per_m2": -5.71, "asymmetry": 0.9, "isotope": "91Zr", "quadrupole_coupling_size_MHz": 24.3, "highest_NQR_line_MHz": 6.53}, "Zr15": {"Vzz_1e21_V_per_m2": 7.05, "asymmetry": 0.55, "isotope": "91Zr", "quadrupole_coupling_size_MHz": 30.0, "highest_NQR_line_MHz": 8.55}, "Zr16": {"Vzz_1e21_V_per_m2": -5.49, "asymmetry": 0.5, "isotope": "91Zr", "quadrupole_coupling_size_MHz": 23.4, "highest_NQR_line_MHz": 6.71}, "O1": {"Vzz_1e21_V_per_m2": -1.81, "asymmetry": 0.08, "isotope": "17O", "quadrupole_coupling_size_MHz": 1.12, "highest_NQR_line_MHz": 0.335}, "O2": {"Vzz_1e21_V_per_m2": -2.18, "asymmetry": 0.99, "isotope": "17O", "quadrupole_coupling_size_MHz": 1.35, "highest_NQR_line_MHz": 0.358}, "O3": {"Vzz_1e21_V_per_m2": 1.91, "asymmetry": 0.64, "isotope": "17O", "quadrupole_coupling_size_MHz": 1.18, "highest_NQR_line_MHz": 0.333}, "O4": {"Vzz_1e21_V_per_m2": 1.83, "asymmetry": 0.2, "isotope": "17O", "quadrupole_coupling_size_MHz": 1.13, "highest_NQR_line_MHz": 0.337}, "O5": {"Vzz_1e21_V_per_m2": 1.58, "asymmetry": 0.87, "isotope": "17O", "quadrupole_coupling_size_MHz": 0.976, "highest_NQR_line_MHz": 0.263}, "O6": {"Vzz_1e21_V_per_m2": 1.76, "asymmetry": 0.51, "isotope": "17O", "quadrupole_coupling_size_MHz": 1.09, "highest_NQR_line_MHz": 0.312}, "O7": {"Vzz_1e21_V_per_m2": 1.76, "asymmetry": 0.74, "isotope": "17O", "quadrupole_coupling_size_MHz": 1.09, "highest_NQR_line_MHz": 0.301}, "O8": {"Vzz_1e21_V_per_m2": 1.94, "asymmetry": 0.77, "isotope": "17O", "quadrupole_coupling_size_MHz": 1.2, "highest_NQR_line_MHz": 0.33}, "O9": {"Vzz_1e21_V_per_m2": -2.31, "asymmetry": 0.91, "isotope": "17O", "quadrupole_coupling_size_MHz": 1.43, "highest_NQR_line_MHz": 0.383}, "O10": {"Vzz_1e21_V_per_m2": 2.26, "asymmetry": 0.17, "isotope": "17O", "quadrupole_coupling_size_MHz": 1.4, "highest_NQR_line_MHz": 0.417}, "O11": {"Vzz_1e21_V_per_m2": 2.66, "asymmetry": 0.25, "isotope": "17O", "quadrupole_coupling_size_MHz": 1.65, "highest_NQR_line_MHz": 0.488}, "O12": {"Vzz_1e21_V_per_m2": 1.62, "asymmetry": 0.7, "isotope": "17O", "quadrupole_coupling_size_MHz": 1.0, "highest_NQR_line_MHz": 0.279}, "O13": {"Vzz_1e21_V_per_m2": 2.07, "asymmetry": 0.96, "isotope": "17O", "quadrupole_coupling_size_MHz": 1.28, "highest_NQR_line_MHz": 0.342}, "O14": {"Vzz_1e21_V_per_m2": 1.8, "asymmetry": 0.9, "isotope": "17O", "quadrupole_coupling_size_MHz": 1.11, "highest_NQR_line_MHz": 0.299}, "O15": {"Vzz_1e21_V_per_m2": 2.96, "asymmetry": 0.3, "isotope": "17O", "quadrupole_coupling_size_MHz": 1.83, "highest_NQR_line_MHz": 0.541}, "O16": {"Vzz_1e21_V_per_m2": -3.16, "asymmetry": 0.74, "isotope": "17O", "quadrupole_coupling_size_MHz": 1.96, "highest_NQR_line_MHz": 0.54}, "O17": {"Vzz_1e21_V_per_m2": 2.03, "asymmetry": 0.84, "isotope": "17O", "quadrupole_coupling_size_MHz": 1.26, "highest_NQR_line_MHz": 0.341}, "O18": {"Vzz_1e21_V_per_m2": 1.77, "asymmetry": 0.73, "isotope": "17O", "quadrupole_coupling_size_MHz": 1.09, "highest_NQR_line_MHz": 0.302}, "O19": {"Vzz_1e21_V_per_m2": -2.1, "asymmetry": 0.96, "isotope": "17O", "quadrupole_coupling_size_MHz": 1.3, "highest_NQR_line_MHz": 0.346}, "O20": {"Vzz_1e21_V_per_m2": 2.1, "asymmetry": 0.19, "isotope": "17O", "quadrupole_coupling_size_MHz": 1.3, "highest_NQR_line_MHz": 0.387}, "N1": {"Vzz_1e21_V_per_m2": -1.75, "asymmetry": 0.93, "Vzz_axis": "at 66° to its shortest bond (to Zr)", "isotope": "14N", "quadrupole_coupling_size_MHz": 0.865, "highest_NQR_line_MHz": 0.85}, "N2": {"Vzz_1e21_V_per_m2": 1.75, "asymmetry": 0.3, "Vzz_axis": "at 89° to its shortest bond (to Zr)", "isotope": "14N", "quadrupole_coupling_size_MHz": 0.865, "highest_NQR_line_MHz": 0.713}, "N3": {"Vzz_1e21_V_per_m2": 1.73, "asymmetry": 0.96, "Vzz_axis": "at 69° to its shortest bond (to Zr)", "isotope": "14N", "quadrupole_coupling_size_MHz": 0.857, "highest_NQR_line_MHz": 0.849}, "N4": {"Vzz_1e21_V_per_m2": 1.98, "asymmetry": 0.29, "Vzz_axis": "at 86° to its shortest bond (to Zr)", "isotope": "14N", "quadrupole_coupling_size_MHz": 0.978, "highest_NQR_line_MHz": 0.805}, "N5": {"Vzz_1e21_V_per_m2": 2.02, "asymmetry": 0.79, "Vzz_axis": "at 70° to its shortest bond (to Zr)", "isotope": "14N", "quadrupole_coupling_size_MHz": 0.996, "highest_NQR_line_MHz": 0.943}, "N6": {"Vzz_1e21_V_per_m2": 1.35, "asymmetry": 0.52, "Vzz_axis": "at 54° to its shortest bond (to Zr)", "isotope": "14N", "quadrupole_coupling_size_MHz": 0.669, "highest_NQR_line_MHz": 0.588}, "N7": {"Vzz_1e21_V_per_m2": -0.85, "asymmetry": 0.97, "Vzz_axis": "towards a neighbouring Zr", "isotope": "14N", "quadrupole_coupling_size_MHz": 0.419, "highest_NQR_line_MHz": 0.415}, "N8": {"Vzz_1e21_V_per_m2": 1.39, "asymmetry": 0.26, "Vzz_axis": "at 49° to its shortest bond (to Zr)", "isotope": "14N", "quadrupole_coupling_size_MHz": 0.686, "highest_NQR_line_MHz": 0.559}}}, "ground_state": {"method": "r²SCAN", "program": "dft", "energy_above_hull_meV_per_atom": 16, "magnetic_order": "none"}, "notes_on_the_results": {"notes": ["By Löwdin's projections, N2's p orbital along the axis of Vzz holds 1.42 electrons, and the two across it 1.45 each on average; N4's p orbital along the axis of Vzz holds 1.42 electrons, and the two across it 1.46 each on average; N5's p orbital along the axis of Vzz holds 1.41 electrons, and the two across it 1.45 each on average. These counts move charge from anions to cations, so they compare only between sites with like neighbours, and to about 0.03 electron. In our tests an imbalance of under 0.2 electron followed the gradient poorly.", "Where the asymmetry is near 1, Vzz's sign and axis say little.", "The remaining notes are on the crystal's structure and ground state.", "Another structure of this formula, one from the Materials Project in space group I4cm, lies 15 meV per atom below the crystal."]}, "run_times": {"this_property": ["r²SCAN single point with electric field gradients (44 atoms, 96 k-points): 56 s on 16 vCPUs (AMD EPYC).", "r²SCAN single point (44 atoms, 96 k-points): 91 s on 16 vCPUs (AMD EPYC).", "Together these used 39 vCPU-minutes."]}}